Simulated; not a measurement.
{"material": "amorphous Si₅₁H₂₉B₁₃O₇ at 1.870 g/cm³", "family": "covalent amorphous films", "design": {"base": "Si", "second": "O", "second_percent": 7, "third": "H", "third_percent": 29, "fourth": "B", "fourth_percent": 13, "packing": 85}, "nominal_atomic_percent": {"B": 13.0, "H": 29.0, "O": 7.0, "Si": 51.0}, "method": "One cell of this glass, which learned potentials quenched from the melt and DFT then relaxed. One cell's values scatter about the glass's. Springs hindered gas molecules from forming while it was hot, and O from bonding to C or H. The density is an input. So fast a quench leaves far more dangling bonds than a real film has, and the composition may really crystallise or unmix. VASP then calculated the cells in r²SCAN+rVV10 at one k-point, without spin. A cell counts as relaxed if no force is over 0.15 eV/Å. A learned potential proposes how the ions follow a strain or a field, and directions in which it slides are pinned. That can leave one cell's modulus a fifth too high. The moduli are Voigt's averages, an upper bound. Neighbours are counted within 0.4 Å of the sum of their covalent radii but not across four-membered rings, and their means are over the atoms other than hydrogen. The mean bond length averages each kind of bond's median, and leaves out bonds to hydrogen. The formation energy is from the elements' crystals and molecules, whose runs had their own cutoff and k-meshes, with no correction. The electrons' responses are plain r²SCAN's. The spectrum is of independent electrons on a finer mesh, with the empty bands raised by HSE06's shift. The index is at 633 nm, from ε∞ in a finite field, with that spectrum's dispersion. A defect's absorption can pull a cell's index below √ε∞.", "check_against_measurements": {"summary": "Against measurements on deposited films, at their measured densities, this method's mean error, and its root-mean-square error in a change, were: Young's modulus 15% high and 31% (9 cases, and 4 with no value); index 31% high and 76% (10 cases, and 7 with no value); dielectric constant κ 4% low and 23% (13 cases, and 1 with no value). Over amorphous materials of all sorts, they were 1% high and 2% for 50 bond lengths, and 1% high and 13% for 53 coordination numbers. The index did no better than predicting no change. No formation energy or thermal conductivity was compared.", "properties": {"Young's modulus": {"bar": "missed, with an error in a change of 31%, against a bar of 22% and 143% for predicting no change", "least_change_taken_as_resolved": "37%"}, "dielectric constant κ": {"bar": "missed, with an error in a change of 23%, against a bar of 15% and 40% for predicting no change", "least_change_taken_as_resolved": "27%"}, "mean bond length": {"bar": "missed, with an error in a change of 2.7% among films, against a bar of 2% and 22% for predicting no change", "least_change_taken_as_resolved": "4%"}, "mean coordination number": {"bar": "missed, with an error in a change of 13% (15% among films), against a bar of 10% and 69% for predicting no change", "least_change_taken_as_resolved": "17%"}}, "failed": {"refractive index": "an error in a change of 76%, against a bar of 3.5% and 18% for predicting no change"}}, "caution": "Some of these results are doubtful; see the notes after them.", "atoms_in_the_cell": {"B": 16, "H": 36, "O": 8, "Si": 63}, "density_g_per_cm3": 1.87, "youngs_modulus_gpa": 65.788, "mean_coordination": 3.977, "mean_bond_length_angstrom": 2.175, "formation_energy_ev_per_atom": -0.078, "pressure_gpa": -0.886, "bulk_modulus_gpa": 42.565, "shear_modulus_gpa": 26.476, "hse06_gap_between_levels_at_gamma_ev": 0.333, "failures": ["It gave no response to a field. Its ε∞ was very uneven or far too large, as a level in the gap can make it, and is left out."], "structure_from_the_learned_potential": {"cubic_cell_side_angstrom": 12.321, "positions_angstrom": {"B": [[6.165, 1.804, 4.163], [6.09, 5.08, 11.768], [2.364, 9.962, 8.207], [9.713, 4.867, 6.058], [1.17, 2.146, 7.456], [5.249, 3.636, 1.213], [3.9, 0.445, 5.814], [5.194, 2.908, 4.992], [1.935, 9.934, 6.467], [3.083, 8.698, 7.154], [8.814, 4.611, 2.833], [3.898, 2.229, 5.872], [0.789, 10.283, 9.143], [0.676, 9.691, 7.601], [2.182, 7.105, 7.509], [4.427, 1.47, 4.41]], "H": [[5.117, 2.728, 6.3], [8.914, 7.483, 3.667], [10.764, 5.046, 6.623], [8.876, 11.29, 6.961], [4.171, 0.936, 9.478], [6.537, 1.964, 3.051], [4.415, 5.871, 4.493], [5.601, 11.982, 2.038], [6.805, 11.903, 8.065], [4.315, 7.905, 9.481], [3.862, 1.28, 6.843], [3.414, 2.895, 9.482], [6.112, 2.027, 10.353], [9.624, 5.38, 4.961], [4.847, 12.13, 6.177], [5.507, 0.672, 4.205], [4.266, 8.742, 7.038], [8.293, 3.763, 3.499], [5.309, 3.463, 8.58], [7.681, 8.585, 11.167], [4.488, 5.456, 7.694], [3.798, 5.256, 12.106], [2.038, 1.462, 7.969], [6.124, 5.288, 10.594], [8.02, 4.407, 12.091], [3.055, 10.923, 8.36], [2.354, 6.575, 1.456], [5.461, 9.889, 10.627], [11.607, 3.742, 9.299], [6.45, 10.148, 6.039], [3.732, 1.439, 3.452], [6.912, 1.905, 0.887], [2.173, 5.128, 3.675], [5.195, 4.071, 4.795], [6.89, 4.822, 6.765], [6.27, 7.577, 8.51]], "O": [[8.088, 5.627, 2.291], [4.327, 2.7, 1.509], [6.382, 6.105, 0.315], [5.666, 3.857, 12.23], [5.834, 7.014, 2.716], [5.717, 4.431, 2.221], [5.337, 8.188, 4.933], [3.34, 1.26, 11.903]], "Si": [[12.247, 3.075, 3.441], [2.445, 4.017, 9.602], [8.462, 3.86, 9.145], [10.114, 10.269, 4.555], [2.58, 4.437, 11.842], [7.675, 1.438, 5.419], [7.555, 12.106, 11.132], [2.937, 2.38, 0.69], [9.533, 2.857, 6.012], [1.183, 4.647, 4.697], [1.2, 1.524, 2.11], [9.996, 10.292, 6.87], [0.119, 6.8, 5.242], [0.154, 7.856, 3.028], [5.383, 10.638, 1.433], [7.462, 7.611, 7.614], [10.097, 6.614, 11.634], [6.457, 2.658, 9.054], [8.737, 11.832, 1.976], [9.276, 0.111, 4.204], [10.862, 7.465, 9.418], [2.02, 8.181, 5.509], [11.811, 1.114, 0.538], [9.193, 8.914, 8.583], [5.46, 11.138, 11.443], [1.608, 11.677, 3.251], [7.613, 9.703, 1.821], [10.415, 9.981, 11.774], [8.204, 5.349, 7.276], [4.651, 7.177, 3.863], [9.174, 10.903, 10.046], [6.515, 5.807, 1.916], [6.745, 8.751, 5.614], [11.073, 1.562, 4.805], [0.386, 0.742, 6.293], [2.291, 3.434, 6.394], [1.611, 11.526, 10.5], [10.894, 11.347, 1.232], [9.272, 4.394, 11.286], [2.194, 11.739, 5.534], [1.711, 8.028, 11.222], [12.116, 9.102, 10.451], [3.059, 10.196, 2.053], [0.109, 1.01, 10.643], [10.075, 2.732, 0.466], [2.601, 8.16, 3.184], [10.65, 0.265, 9.327], [11.971, 10.235, 3.054], [3.706, 0.211, 10.692], [1.409, 6.206, 0.35], [0.489, 2.848, 9.179], [10.705, 4.307, 2.172], [0.181, 7.629, 7.52], [2.881, 8.108, 9.142], [9.404, 1.892, 8.191], [11.591, 6.343, 1.223], [8.189, 1.252, 0.521], [11.831, 11.419, 7.685], [2.022, 10.026, 12.269], [8.683, 8.476, 12.27], [8.376, 8.847, 3.895], [7.289, 0.942, 7.68], [3.003, 5.3, 7.704]]}}, "structure_relaxed_by_dft": {"cubic_cell_side_angstrom": 12.321, "positions_angstrom": {"B": [[6.061, 1.708, 4.125], [6.12, 5.055, 11.733], [2.399, 10.0, 8.195], [9.569, 4.869, 5.977], [1.177, 2.154, 7.442], [5.3, 3.578, 1.166], [3.882, 0.451, 5.886], [5.221, 2.886, 5.068], [1.992, 9.919, 6.468], [3.116, 8.712, 7.191], [8.844, 4.589, 2.812], [3.901, 2.222, 5.976], [0.775, 10.362, 9.095], [0.676, 9.626, 7.586], [2.209, 7.109, 7.541], [4.331, 1.492, 4.45]], "H": [[5.112, 2.697, 6.385], [8.937, 7.471, 3.657], [10.68, 5.06, 6.439], [8.919, 11.359, 6.914], [4.166, 0.842, 9.429], [6.371, 1.889, 2.996], [4.396, 5.883, 4.552], [5.58, 11.99, 2.113], [6.854, 11.897, 8.062], [4.333, 7.936, 9.56], [3.78, 1.317, 6.917], [3.374, 2.871, 9.463], [6.955, 1.275, 10.171], [9.395, 5.376, 4.879], [4.819, 12.138, 6.295], [5.334, 0.609, 4.259], [4.304, 8.695, 7.086], [8.292, 3.681, 3.373], [5.266, 2.877, 9.557], [7.655, 8.63, 11.135], [4.554, 5.394, 7.765], [3.834, 5.258, 12.211], [2.028, 1.459, 7.978], [6.161, 5.279, 10.561], [8.058, 4.395, 12.113], [3.094, 10.967, 8.349], [2.344, 6.676, 1.391], [5.518, 9.967, 10.658], [11.602, 3.823, 9.259], [6.467, 10.17, 5.988], [3.601, 1.563, 3.519], [6.951, 1.959, 1.012], [2.201, 5.137, 3.665], [5.319, 4.046, 4.861], [6.788, 4.823, 6.843], [6.233, 7.662, 8.516]], "O": [[8.102, 5.622, 2.3], [4.363, 2.644, 1.462], [6.392, 6.07, 0.303], [5.702, 3.809, 12.174], [5.816, 6.947, 2.712], [5.776, 4.36, 2.18], [5.312, 8.225, 4.884], [3.299, 1.309, 11.83]], "Si": [[12.283, 3.1, 3.418], [2.47, 4.044, 9.641], [8.519, 3.852, 9.15], [10.098, 10.278, 4.535], [2.611, 4.467, 11.879], [7.623, 1.437, 5.333], [7.499, 0.005, 11.103], [2.939, 2.383, 0.677], [9.489, 2.852, 5.933], [1.205, 4.67, 4.692], [1.225, 1.537, 2.108], [10.018, 10.33, 6.846], [0.103, 6.794, 5.236], [0.122, 7.852, 3.008], [5.373, 10.661, 1.461], [7.418, 7.642, 7.606], [10.078, 6.635, 11.629], [6.632, 2.502, 9.097], [8.745, 11.83, 1.95], [9.301, 0.139, 4.125], [10.807, 7.472, 9.384], [2.003, 8.146, 5.547], [11.819, 1.149, 0.541], [9.15, 8.981, 8.545], [5.448, 11.206, 11.49], [1.607, 11.695, 3.252], [7.602, 9.696, 1.809], [10.372, 10.041, 11.73], [8.129, 5.357, 7.287], [4.635, 7.161, 3.846], [9.127, 11.011, 10.008], [6.534, 5.769, 1.903], [6.723, 8.757, 5.577], [11.083, 1.588, 4.755], [0.379, 0.783, 6.271], [2.32, 3.506, 6.423], [1.535, 11.594, 10.454], [10.912, 11.374, 1.201], [9.302, 4.402, 11.292], [2.198, 11.725, 5.546], [1.641, 8.075, 11.16], [12.047, 9.156, 10.364], [3.035, 10.184, 2.061], [0.066, 1.1, 10.619], [10.105, 2.76, 0.478], [2.572, 8.134, 3.203], [10.649, 0.303, 9.282], [11.965, 10.25, 3.045], [3.671, 0.202, 10.682], [1.398, 6.251, 0.301], [0.492, 2.943, 9.155], [10.735, 4.339, 2.168], [0.146, 7.595, 7.522], [2.918, 8.171, 9.17], [9.419, 1.914, 8.11], [11.583, 6.372, 1.204], [8.217, 1.308, 0.602], [11.863, 11.44, 7.668], [1.97, 10.068, 12.242], [8.659, 8.5, 12.237], [8.375, 8.829, 3.877], [7.338, 0.901, 7.561], [3.058, 5.315, 7.766]]}}, "notes_on_the_results": {"known_limit": "A later test found that the cells of amorphous Si₅₁H₂₉B₁₃O₇ at 1.870 g/cm³ (a packing of 85) have partly unmixed. On average, Si is 80% of the atoms in a cell's richer half and 28% in the other, where a random mix would give about 58% and 44%. The means over the cells may therefore depend on their size, and needn't be a uniform film's. "}, "run_times": ["melt and quenches on learned NEPs in LAMMPS, and an anneal on PET-MAD-S 1.6, 6 runs (123 to 128 atoms): 5,357 to 6,788 s each on 4 vCPUs (AMD EPYC).", "r²SCAN+rVV10 relaxation in VASP, 6 runs (123 to 128 atoms): 951 to 1,667 s each on 16 vCPUs (AMD EPYC, Intel Xeon).", "r²SCAN response to a field in VASP, 4 runs (123 to 125 atoms): 1,006 to 3,491 s each on 16 vCPUs (AMD EPYC, Intel Xeon).", "r²SCAN+rVV10 force constants in VASP, 4 runs (123 to 125 atoms): 722 to 1,091 s each on 16 vCPUs (AMD EPYC, Intel Xeon).", "r²SCAN+rVV10 elastic constants in VASP, 6 runs (123 to 128 atoms): 1,241 to 2,057 s each on 16 vCPUs (AMD EPYC, Intel Xeon).", "HSE06 levels in VASP, 4 runs (123 to 125 atoms): 127 to 192 s each on 16 vCPUs (AMD EPYC).", "r²SCAN optical spectrum in VASP, 4 runs (123 to 125 atoms): 484 to 984 s each on 16 vCPUs (AMD EPYC, Intel Xeon)."]}